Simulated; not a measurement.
{"formula": "Bi3AsTe6", "space_group": "R3m", "property": "Raman spectrum", "method": {"name": "harmonic modes at Γ, from force constants by displacements in r²SCAN+rVV10, and Born charges and Raman tensors by perturbation theory in r²SCAN, with Placzek's formula for a powder's areas at 532 nm and 300 K, off resonance", "program": "The DFT code, with our own scripts for the modes, their symmetries and their areas", "known_error": "In our tests on 40 insulators, half of 110 measured Raman lines were met within 1.4%, and nine in ten within 7%."}, "notes": ["Strongest means of largest area. Widths aren't calculated, and a narrow line may stand taller.", "Only a few kinds of bond are examined in naming a mode's motion, so it may also stretch others.", "Polar modes are given at their transverse frequencies, with only the Raman area that is scattered within about 15 cm⁻¹ of those. Their longitudinal and oblique waves scatter at other frequencies, and are left out of the lines, the total and the shares.", "The vibrations are calculated without spin–orbit coupling, which can shift them with such heavy atoms.", "The remaining notes are on the crystal's structure and ground state.", "Without spin–orbit coupling, the gap in r²SCAN+rVV10 of a compound of Pb, Bi or Po can be far wider than the real one, as it is in PbTe and Bi₂Te₃.", "With spin–orbit coupling a gap in r²SCAN+rVV10 is usually too narrow, so it needn't be nearer the real one than the gap without."], "caution": "Some of these results are doubtful; see the notes after them.", "values": {"lines_allowed_by_symmetry": 18, "strongest_line_cm-1": null, "strongest_line_percent_of_area": null, "strongest_line_efficiency_1e-9_per_cm_per_sr": null, "total_efficiency_1e-9_per_cm_per_sr": null, "lines": [{"frequency_cm-1": 12, "symmetry": "E", "area_percent_of_strongest": null, "kinetic_energy_and_motion": "Bi 45%, Te 37%, As 18%"}, {"frequency_cm-1": 23, "symmetry": "A1", "area_percent_of_strongest": null, "kinetic_energy_and_motion": "Te 52%, Bi 42%"}, {"frequency_cm-1": 37, "symmetry": "E", "area_percent_of_strongest": null, "kinetic_energy_and_motion": "Bi 66%, Te 31%"}, {"frequency_cm-1": 40, "symmetry": "E", "area_percent_of_strongest": null, "kinetic_energy_and_motion": "As 46%, Te 33%, Bi 21%; stretches As–Te"}, {"frequency_cm-1": 52, "symmetry": "E", "area_percent_of_strongest": null, "kinetic_energy_and_motion": "Te 57%, Bi 38%; stretches Bi–Te and As–Te"}, {"frequency_cm-1": 58, "symmetry": "A1", "area_percent_of_strongest": null, "kinetic_energy_and_motion": "Te 49%, Bi 48%"}, {"frequency_cm-1": 66, "symmetry": "A1", "area_percent_of_strongest": null, "kinetic_energy_and_motion": "Te 60%, Bi 27%"}, {"frequency_cm-1": 79, "symmetry": "E", "area_percent_of_strongest": null, "kinetic_energy_and_motion": "Te 67%, Bi 30%; stretches Bi–Te"}, {"frequency_cm-1": 103, "symmetry": "E", "area_percent_of_strongest": null, "kinetic_energy_and_motion": "Te 96%"}, {"frequency_cm-1": 105, "symmetry": "E", "area_percent_of_strongest": null, "kinetic_energy_and_motion": "Te 94%"}, {"frequency_cm-1": 108, "symmetry": "E", "area_percent_of_strongest": null, "kinetic_energy_and_motion": "Te 68%, Bi 28%; stretches Bi–Te"}, {"frequency_cm-1": 111, "symmetry": "A1", "area_percent_of_strongest": null, "kinetic_energy_and_motion": "Te 95%; stretches Bi–Te"}, {"frequency_cm-1": 113, "symmetry": "E", "area_percent_of_strongest": null, "kinetic_energy_and_motion": "Te 66%, Bi 19%, As 15%"}, {"frequency_cm-1": 119, "symmetry": "A1", "area_percent_of_strongest": null, "kinetic_energy_and_motion": "Te 100%; stretches Bi–Te"}, {"frequency_cm-1": 141, "symmetry": "A1", "area_percent_of_strongest": null, "kinetic_energy_and_motion": "Te 57%, Bi 41%; stretches Bi–Te"}, {"frequency_cm-1": 149, "symmetry": "A1", "area_percent_of_strongest": null, "kinetic_energy_and_motion": "Te 54%, Bi 46%; stretches Bi–Te"}, {"frequency_cm-1": 152, "symmetry": "A1", "area_percent_of_strongest": null, "kinetic_energy_and_motion": "Te 53%, Bi 47%; stretches Bi–Te"}, {"frequency_cm-1": 175, "symmetry": "A1", "area_percent_of_strongest": null, "kinetic_energy_and_motion": "As 70%, Te 28%; stretches As–Te"}], "optical_modes_by_where_symmetry_allows_them": {"Raman and infrared": "9A1 + 9E"}, "mean_electronic_permittivity": 29.51}, "structure": {"cell": {"a": 4.304, "c": 62.139}, "sites": [["Bi", "3a", 0, 0, 0], ["Bi", "3a", 0, 0, 0.1056], ["Bi", "3a", 0, 0, 0.506], ["As", "3a", 0, 0, 0.6049], ["Te", "3a", 0, 0, 0.2009], ["Te", "3a", 0, 0, 0.2998], ["Te", "3a", 0, 0, 0.4107], ["Te", "3a", 0, 0, 0.6952], ["Te", "3a", 0, 0, 0.8058], ["Te", "3a", 0, 0, 0.9148]], "relaxed_in": "r²SCAN+rVV10", "starting_structure": "a calculated one, made by putting other elements into a structure from the Materials Project or the Crystallography Open Database and relaxing it with the learned potential PET-OMat"}, "ground_state": {"method": "r²SCAN+rVV10", "program": "dft", "energy_above_hull_meV_per_atom": 21, "magnetic_order": "none"}, "notes_on_the_results": {"notes": ["In r²SCAN+rVV10 the least direct gap is only 0.47 eV, under our limit of 0.7 eV, below which a response of third order depends strongly on the gap, and may not be converged. So the lines' areas are unsettled, and nothing that rests on them counts as a value.", "Its lines under 50 cm⁻¹ aren't counted among the strongest, in the shares or in the efficiencies. They lie close to the laser's own line, and their areas go nearly as the inverse square of an unsure frequency. As calculated, and in percent of the strongest line above 50 cm⁻¹, those areas are 14 at 12, 1 at 23, under 1 at 37 and 10 at 40 cm⁻¹.", "By the unsettled areas, the line of largest area above 50 cm⁻¹, at 113 cm⁻¹ and of symmetry E, has an efficiency of 1243934 × 10⁻⁹ per cm and steradian, and 50% of the area of all the transverse lines above 50 cm⁻¹. Together, they have 2473893 × 10⁻⁹ per cm and steradian.", "For the three strongest lines above 50 cm⁻¹ by the unsettled areas, the sites with at least 15% of the kinetic energy are: Te4 (26%), Te6 (23%) and As (15%) in the E line at 113 cm⁻¹; Te6 (35%), Bi1 (19%) and Te4 (17%) in the A1 line at 66 cm⁻¹; Te3 (29%), Bi2 (25%), Te1 (24%) and Bi3 (22%) in the A1 line at 152 cm⁻¹. An element's sites are numbered in the structure's order.", "With a least direct gap of only 0.47 eV in r²SCAN+rVV10, the Raman strengths are rough, and in our test a gap of 1.2 eV gave ZnO the wrong strongest line. They grow fast as a gap narrows, so any error in the gap shows in them, and a laser of 2.33 eV that is near the real gap, or above it, gives other strengths, by resonance.", "The lowest frequency is too near zero to tell whether the crystal would distort, since for such a vibration a real one under 20 cm⁻¹ can't be told from an imaginary one.", "The polar mode at 12 cm⁻¹ is so soft that a small error in the forces would move it far.", "In its harmonic spectrum, by frozen waves, a mode at Γ or on the zone's boundary is too soft, beside the calculation's noise, to be sure of its frequency or that it's real."]}, "run_times": {"this_property": ["r²SCAN+rVV10 finite-difference Γ-point phonons with their ground state, 2 runs (10 atoms): 1.9 min (169 k-points) and 4.8 min (484 k-points) on 16 vCPUs (AMD EPYC).", "r²SCAN DFPT permittivity and Born charges with their ground state (10 atoms, 169 k-points, further k-points of its own for the field's response): 2.0 min on 16 vCPUs (AMD EPYC).", "r²SCAN DFPT Raman tensors and χ⁽²⁾ with their ground state (10 atoms, 49 k-points, 1,323-point k-mesh for the density and further k-points of its own for the field's response): 99 s on one H100 GPU.", "Together these used 2.3 vCPU-hours and 99 s of an H100."]}}